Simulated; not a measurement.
{"formula": "Y3Ge5", "space_group": "Fdd2", "property": "core-level shift in X-ray photoemission", "of": {"line": "Ge 3d", "reference": "germanium, in space group 227"}, "method": {"name": "r²SCAN without spin–orbit coupling, with a core electron lifted to the Fermi level on one atom in a supercell of 48 atoms, and the valence electrons relaxed (ΔSCF). Our own script subtracts the reference crystal's result", "program": "VASP 6.6.1, with our DFT code and pydefect 0.10.1 for a charged supercell's images", "known_error": "In our tests on 43 lines of metals it missed the measured shifts by 0.3 eV on average, and Pd's and Pt's in intermetallics were about 0.6 too high."}, "notes": ["The reference is counted from its valence band's top, so the shift is higher than it would be from its Fermi level, by up to its gap. The reference's hole is corrected for its periodic images, and that is subtracted with it.", "The sites of Ge are numbered as the structure lists them, and a value without a site is the mean over its atoms.", "A positive shift is a higher binding energy than the reference's. The initial-state part is from the level's depth in the ground state, and the screening part is positive where the hole is screened less well than in the reference. Satellites, vibrations and surfaces are left out.", "The level's depth is from the crystal's own cell, and the screening part from two runs of the supercell with the same settings, with the hole and without. There the hole's atom is a species of its own, and the others may have softer PAW files.", "The reference was calculated at its measured structure."], "caution": "The crystal's structure or ground state is in some doubt; see the notes after the results.", "structure": {"cell": {"a": 5.77, "b": 17.347, "c": 13.751}, "sites": [["Y", "8a", 0, 0, 0], ["Y", "16b", 0.0112, 0.1675, 0.5075], ["Ge", "8a", 0, 0, 0.444], ["Ge", "16b", -0.0025, 0.1627, 0.0864], ["Ge", "16b", 0.0569, 0.1845, 0.9057]], "relaxed_in": "r²SCAN", "starting_structure": "a calculated one from the Materials Project"}, "values": {"binding_energy_from_the_fermi_level_eV": 28.78, "binding_energy_shift_eV": -0.58, "initial_state_part_eV": -0.26, "screening_part_eV": -0.33, "binding_energy_from_the_fermi_level_by_site_eV": {"Ge1": 28.65, "Ge2": 28.85, "Ge3": 28.76}, "binding_energy_shift_by_site_eV": {"Ge1": -0.71, "Ge2": -0.51, "Ge3": -0.6}, "initial_state_part_by_site_eV": {"Ge1": -0.34, "Ge2": -0.17, "Ge3": -0.3}, "screening_part_by_site_eV": {"Ge1": -0.37, "Ge2": -0.33, "Ge3": -0.3}, "counted_from": "the Fermi level", "reference_counted_from": "the valence band's top"}, "ground_state": {"method": "r²SCAN", "program": "our DFT code", "energy_above_hull_meV_per_atom": 0, "magnetic_order": "none"}, "notes_on_the_results": {"notes": ["The remaining notes are on the crystal's structure and ground state.", "Learned potentials relaxed some other structures of this formula and put them higher, and DFT didn't calculate them, so one may still be lower."]}, "run_times": {"this_property": ["Our DFT code, r²SCAN DFPT permittivity and Born charges with their ground state (2 atoms, 9×9×9 k-mesh, 12×12×12 non-uniform k-mesh for the field's response in a reduced basis): 34 s on 4 vCPUs (Intel Xeon).", "pydefect, image-charge correction: 2 s on 4 vCPUs (AMD EPYC).", "Its runs, timed or not, include those on its reference."]}}